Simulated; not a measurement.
{"title": "Dissociative adsorption, on bare α-Al₂O₃(0001): Hf(NEtMe)₄ dissociates at its bond to NEtMe", "sort": "dissociative adsorption", "process": "Steps of this sort occur in chemical vapour and atomic layer deposition. These molecules and this surface are one of many combinations that were calculated for comparison, and need not be a working process.", "equation": "Hf(NEtMe)₄ → Hf(NEtMe)₃* + NEtMe*", "notation": "A star marks what is bound to the surface. NEtMe is ethylmethylamido.", "surface": "bare α-Al₂O₃(0001)", "molecules": ["Hf(NEtMe)₄, tetrakis(ethylmethylamido)hafnium (TEMAH)"], "series": [{"series": "on several surfaces: Hf(NEtMe)₄ dissociates at its bond to NEtMe", "what_changes": "the surface", "here": "bare α-Al₂O₃(0001)"}, {"series": "on bare α-Al₂O₃(0001): M(NEtMe)₄ dissociates at its bond to NEtMe", "what_changes": "the central atom M", "here": "Hf"}, {"series": "on bare α-Al₂O₃(0001): HfL₄ dissociates at its bond to L", "what_changes": "the ligand L", "here": "NEtMe"}], "method": {"slab": "The slab was cut from the bulk crystal, with 4 Al–O₃–Al layers, of which the lowest is held. Its back is bare and relaxed. The cell has r²SCAN+rVV10's own lattice constants. For this record DFT relaxed all but the 35 held atoms of the slab's 140 (Al₅₆O₈₄), in a periodic cell of 12.58 by 12.58 Å at 120° (1.37 nm²) that is 27.5 Å high.", "dft": "Plane-wave PAW DFT in our DFT code, with a cutoff of 540 eV (around which the plane waves fade out), the Γ point alone, Gaussian smearing of 0.01 eV and a dipole correction. Each gas is one molecule in a box, at the same cutoff. Structures were converged on r²SCAN+rVV10's own forces, to 0.03 eV/Å unless a doubt says otherwise, by our optimiser, in which a learned potential only chooses the next point. Each energy is then a single point with a search for lower electronic states, magnetic ones included. The values in HSE06-D3(BJ), rev-vdW-DF2, RPBE and ωB97M-V are such single points on r²SCAN+rVV10's structures, and not those methods' own minima or saddles. RPBE has no dispersion term, so can put a state that dispersion binds, as it does a large adsorbed molecule, far too high.", "search": "Paths were searched with the potential PET-MAD (PET-MAD-S 1.6, learned from r²SCAN without spin), with D3(BJ) added. From 6 choices of reacting atoms it relaxed 224 poses with the bonds half made, tried to climb from 44 of them to saddles, and drove the bonds from 20 other starts, and found 6 paths, repeats included. The choices were of these sorts: with the molecule's Hf brought to an O atom bonded to three Al, and its N to an Al atom bonded to three O, across the bond between those; with the molecule's Hf brought to an O atom bonded to three Al, and its N to an Al atom bonded to three O. A second learned potential made 183 further searches for saddles and relaxed 200 poses of the adsorbed gas. 5 of the lowest paths were then tried in DFT. The record gives one that runs downhill from the gas if there is one, and otherwise the lowest, preferring those without side reactions. Each saddle has a negative curvature in DFT, and was followed down on both sides. A lower path, or another reaction altogether, may exist. Any barrier between the gas and the path's start wasn't searched for in DFT.", "zero_point_terms": "They are harmonic, from the vibrations of 20 atoms at and around the reacting bonds, with all the others held. Each is for r²SCAN+rVV10's own states, and needn't suit a method whose value is between others. None is given for a value whose free molecule isn't wholly among those atoms.", "warnings": "The optimiser's points go through the program's interface for dynamics, which can warn of a trajectory's energy whenever the search jumps to an unrelated structure. A real change of electronic state at a given structure shows against its single point, and is then listed as a doubt."}, "known_errors": ["This sort of step missed our check against measurements. Against 2 measured activation energies of water's and methanol's sticking on Si(001), with zero-point terms added, r²SCAN+rVV10 was off by 0.45 eV on average (123% of their mean size), and too low in each. On the same structures the error was 0.27 eV (74%) in HSE06-D3(BJ), 0.33 eV (92%) in rev-vdW-DF2, 0.15 eV (40%) in RPBE. An apparent activation energy of sticking is only a rough measure of the saddle's energy from the gas. No precursor was checked.", "In 97 random steps of this kind, searched with one potential, a second search with twice the tries found a path more than 0.1 eV lower, or one with no barrier, in 16, where barriers averaged 0.9 eV. Three slower ones hadn't ended, and neither search can find a mechanism that wasn't among its routes.", "On our structures, mostly of non-metals, VASP's single points repeated 133 of r²SCAN+rVV10's barriers to 0.008 eV on average (1% of their mean size), and 159 reaction energies to 0.012 eV (1%). A finer k-mesh moved such values by under 0.01 eV on average (under 1%), and by 0.17 eV at most.", "Energies are electronic ones, extrapolated to no smearing, with no zero-point, thermal or entropy terms and no spin–orbit coupling. They hold for this slab and coverage, and the slab's size wasn't varied for this case."], "doubts": ["Some of these results are doubtful; see the notes after them."], "reacting_bonds": {"site_and_mechanism": "with the molecule's Hf brought to an O atom bonded to three Al, and its N to an Al atom bonded to three O", "bonds_to_form": ["Hf141–O125", "N144–Al139"], "bonds_to_break": ["Hf141–N144"]}, "outcome": "One saddle was found on the path.", "values": [{"quantity": "barrier", "definition": "The energy of the saddle less that of the path's start.", "eV": {"r²SCAN+rVV10": 0.48, "HSE06-D3(BJ)": 0.5, "rev-vdW-DF2": 0.42, "RPBE": 0.3, "ωB97M-V": 0.52}, "agreement": "The slab's 4 methods with dispersion span 0.10 eV, or 21% of r²SCAN+rVV10's value.", "zero_point_term_to_add_eV": {"r²SCAN+rVV10": -0.03}}, {"quantity": "saddle's energy from the gas", "definition": "The energy of the saddle less that of the reactants apart. It's negative where the saddle lies below the gas's level.", "eV": {"r²SCAN+rVV10": -5.74, "HSE06-D3(BJ)": -6.14, "rev-vdW-DF2": -5.17, "RPBE": -2.05, "ωB97M-V": -6.06}, "agreement": "The slab's 4 methods with dispersion agree on the sign, and span 0.97 eV, or 17% of r²SCAN+rVV10's value. RPBE, without dispersion, has the same sign as r²SCAN+rVV10."}, {"quantity": "reverse barrier", "definition": "The energy of the saddle less that of the path's end.", "eV": {"r²SCAN+rVV10": 0.18, "HSE06-D3(BJ)": 0.17, "rev-vdW-DF2": 0.21, "RPBE": 0.27, "ωB97M-V": 0.19}, "agreement": "The slab's 4 methods with dispersion span 0.04 eV, or 22% of r²SCAN+rVV10's value.", "zero_point_term_to_add_eV": {"r²SCAN+rVV10": 0.01}}, {"quantity": "adsorption energy", "definition": "The energy of the path's start less that of the reactants apart. It's negative where the gas binds, before it reacts. Only places near the reacting sites were searched.", "eV": {"r²SCAN+rVV10": -6.22, "HSE06-D3(BJ)": -6.64, "rev-vdW-DF2": -5.6, "RPBE": -2.35, "ωB97M-V": -6.58}, "agreement": "The slab's 4 methods with dispersion agree on the sign, and span 1.04 eV, or 17% of r²SCAN+rVV10's value. RPBE, without dispersion, has the same sign as r²SCAN+rVV10."}, {"quantity": "reaction energy", "definition": "The energy of the path's end less that of the reactants apart. It's negative where the step releases energy. The product is the minimum in which this path ends, and may not be the lowest.", "eV": {"r²SCAN+rVV10": -5.92, "HSE06-D3(BJ)": -6.3, "rev-vdW-DF2": -5.38, "RPBE": -2.33, "ωB97M-V": -6.25}, "agreement": "The slab's 4 methods with dispersion agree on the sign, and span 0.92 eV, or 16% of r²SCAN+rVV10's value. RPBE, without dispersion, has the same sign as r²SCAN+rVV10."}, {"quantity": "reaction energy to the lowest product found", "definition": "The same equation's energy, to the lowest product of a separate search over sites and conformers, which a learned potential proposed and DFT relaxed. No path to that product was calculated. This case's series take this value. Its route or site, before it relaxed: with the molecule's Hf brought to an O atom bonded to three Al, and its N to an Al atom bonded to three O. In it O125 is bonded to Al138, Al111, Al104 and Hf141; Al134 is bonded to O121, O113, O132 and N144; Hf141 is bonded to N180, O130, O125, N156, O115 and N168; N144 is bonded to C145, C143 and Al134. The surface has also rebuilt (O83–Al139, O90–Al139 and O98–Al139 formed), which the value includes.", "eV": {"r²SCAN+rVV10": -6.16, "HSE06-D3(BJ)": -6.7, "rev-vdW-DF2": -5.65, "RPBE": -2.95, "ωB97M-V": -6.46}, "agreement": "The slab's 4 methods with dispersion agree on the sign, and span 1.05 eV, or 17% of r²SCAN+rVV10's value. RPBE, without dispersion, has the same sign as r²SCAN+rVV10."}], "notes": ["The first path began above the adsorbed complex, and had its top at -5.67 eV from the reactants apart in r²SCAN+rVV10. So the potential also drove the step's bonds from that complex, and DFT tried the lowest of those paths. This record gives the second path. The first's last energy is -5.75 eV.", "No rate is given, since the barrier or the vibrations that were calculated don't support one."], "states": {"about": "All of these are r²SCAN+rVV10's, unless a key names another method. An atom's number is its place in the cell, and a bonded neighbour is any atom within about 1.3 times the sum of the covalent radii, which at a saddle can be a mere contact. Energies count from the surface before the step, with any arriving gas far away. An imaginary wavenumber is from DFT's curvature along a direction that the optimiser's model gave, so its size is a lower limit. A slab's gap and edges are those of the whole thin slab at its k-points, surface states and underside included, so they aren't the material's own. Where a molecule has no bound empty level, its LUMO is a state of its box. The dipole is the whole cell's, and is positive where its positive end is on top.", "in_order": [{"state": "the surface before the step", "is": "a minimum", "bonded_neighbours_Å": {"O125": "Al138 1.69, Al111 1.80, Al104 1.89", "Al139": "O126 1.69, O130 1.69, O118 1.69"}, "bader_charges_e": {"O125": -1.71, "Al139": 2.55}, "gap_eV": {"r²SCAN+rVV10": 5.37, "HSE06-D3(BJ)": 6.18}, "band_edges_from_the_vacuum_eV": {"r²SCAN+rVV10": {"highest_filled": -6.65, "lowest_empty": -1.28}, "HSE06-D3(BJ)": {"highest_filled": -7.37, "lowest_empty": -1.19}}, "dipole_e_Å": 0.01}, {"state": "the arriving gas", "is": "a molecule of HfC₁₂H₃₂N₄", "lengths_Å": {"Hf141–N144": 2.04}, "bonded_neighbours_Å": {"Hf141": "N156 2.03, N144 2.04, N180 2.05, N168 2.05", "N144": "C145 1.45, C143 1.45, Hf141 2.04"}, "bader_charges_e": {"Hf141": 2.41, "N144": -1.27}, "homo_lumo_gap_eV": {"r²SCAN+rVV10": 4.32, "HSE06-D3(BJ)": 4.78}}, {"state": "the path's start", "is": "a minimum", "energy_eV": -6.22, "lengths_Å": {"Hf141–O125": 2.39, "N144–Al139": 1.9, "Hf141–N144": 2.32}, "bonded_neighbours_Å": {"O125": "Al138 1.79, Al111 1.85, Al104 1.97, Hf141 2.39", "Al139": "O130 1.71, O126 1.72, O118 1.79, N144 1.90", "Hf141": "N180 2.11, N168 2.29, N144 2.32, N156 2.34, O118 2.37, O132 2.37, O125 2.39", "N144": "C143 1.48, C145 1.49, Al139 1.90, Hf141 2.32"}, "bader_charges_e": {"O125": -1.67, "Al139": 2.56, "Hf141": 2.56, "N144": -1.41, "sum over the atoms from the gas": -0.14}, "gap_eV": {"r²SCAN+rVV10": 3.4, "HSE06-D3(BJ)": 4.38}, "dipole_e_Å": 0.46, "other_bonds_since_the_reactants": "O118–Hf141, O132–Hf141, Al134–N156 and Al138–N168 formed"}, {"state": "the saddle", "is": "a saddle", "energy_eV": -5.74, "lengths_Å": {"Hf141–O125": 2.35, "N144–Al139": 1.82, "Hf141–N144": 3.16}, "angles_deg": {"N144–Hf141–O125": 92, "Hf141–N144–Al139": 74}, "imaginary_wavenumber_per_cm": 55, "bonded_neighbours_Å": {"O125": "Al138 1.79, Al111 1.86, Al104 1.95, Hf141 2.35", "Al139": "O126 1.71, O130 1.72, O118 1.84, N144 1.82", "Hf141": "N180 2.05, N156 2.30, N168 2.33, O118 2.17, O132 2.28, O125 2.35, C181 2.84", "N144": "C143 1.45, C145 1.46, Al139 1.82"}, "bader_charges_e": {"O125": -1.67, "Al139": 2.56, "Hf141": 2.56, "N144": -1.43, "sum over the atoms from the gas": -0.2}, "gap_eV": {"r²SCAN+rVV10": 2.8, "HSE06-D3(BJ)": 3.79}, "dipole_e_Å": 0.4, "other_bonds_since_the_reactants": "O118–Hf141, O132–Hf141, Al134–N156 and Al138–N168 formed"}, {"state": "the path's end", "is": "a minimum", "energy_eV": -5.92, "lengths_Å": {"Hf141–O125": 2.31, "N144–Al139": 1.81, "Hf141–N144": 3.96}, "bonded_neighbours_Å": {"O125": "Al138 1.80, Al111 1.85, Al104 1.93, Hf141 2.31", "Al139": "O126 1.72, O130 1.74, O118 1.89, N144 1.81", "Hf141": "N180 2.05, N156 2.26, N168 2.33, O118 2.05, O132 2.22, O125 2.31, C155 2.83", "N144": "C143 1.44, C145 1.45, Al139 1.81"}, "bader_charges_e": {"O125": -1.68, "Al139": 2.56, "Hf141": 2.56, "N144": -1.43, "sum over the atoms from the gas": -0.25}, "gap_eV": {"r²SCAN+rVV10": 2.45, "HSE06-D3(BJ)": 3.51}, "dipole_e_Å": 0.34, "other_bonds_since_the_reactants": "O118–Hf141, O132–Hf141, Al134–N156 and Al138–N168 formed, and Al104–O118 parted"}]}, "structures": {"about": "Positions in Å of the reacting groups and the atoms that hold them, with the vacuum along +z. The slab is periodic in its plane, so two bonded atoms may be printed a cell apart. The minima and saddles are r²SCAN+rVV10's.", "the path's start": "Al104 10.78 2.08 11.37; Al111 8.10 1.57 11.75; O118 10.58 3.51 12.72; O125 9.64 1.20 12.72; O126 8.72 5.76 12.60; O130 7.70 3.10 12.56; O132 12.12 1.52 12.73; Al134 13.48 2.61 13.10; Al138 9.91 -0.53 13.09; Al139 8.95 4.13 13.11; Hf141 10.79 2.09 14.60; C142 6.80 4.06 15.72; C143 8.04 3.17 15.68; N144 9.20 3.74 14.95; C145 9.56 5.08 15.51; H146 5.98 3.51 16.19; H147 6.49 4.33 14.71; H148 6.97 4.96 16.31; H149 8.36 2.91 16.69; H150 7.77 2.24 15.17; H151 8.82 5.83 15.21; H152 10.51 5.41 15.10; H153 9.61 5.06 16.60; C154 15.23 1.85 15.82; C155 13.72 1.67 15.70; N156 13.02 2.74 14.93; C157 13.42 4.09 15.40; H158 15.64 0.97 16.32; H159 15.70 1.93 14.84; H160 15.49 2.72 16.42; H161 13.27 1.60 16.69; H162 13.52 0.72 15.19; H163 12.70 4.83 15.05; H164 13.48 4.13 16.49; H165 14.39 4.38 14.98; C166 10.78 -2.38 15.85; C167 11.23 -0.97 15.53; N168 10.19 -0.10 14.91; C169 8.79 -0.22 15.44; H170 10.09 -2.42 16.70; H171 10.30 -2.84 14.98; H172 11.65 -2.98 16.10; H173 11.66 -0.50 16.42; H174 12.03 -1.03 14.79; H175 8.60 0.40 16.32; H176 8.09 0.08 14.66; H177 8.56 -1.26 15.68; C178 11.52 0.73 18.81; C179 10.43 1.05 17.79; N180 10.80 1.96 16.71; C181 11.19 3.20 17.34; H182 12.41 0.32 18.34; H183 11.82 1.60 19.39; H184 11.14 -0.01 19.52; H185 9.57 1.48 18.33; H186 10.08 0.10 17.39; H187 12.12 3.11 17.92; H188 11.36 4.00 16.62; H189 10.41 3.56 18.04", "the saddle": "Al104 10.77 2.04 11.33; Al111 8.11 1.58 11.75; O118 10.51 3.56 12.90; O125 9.66 1.18 12.68; O126 8.71 5.80 12.55; O130 7.72 3.10 12.55; O132 12.13 1.55 12.66; Al134 13.53 2.60 13.08; Al138 9.91 -0.54 13.11; Al139 8.83 4.23 13.23; Hf141 10.86 2.10 14.48; C142 6.22 4.12 15.84; C143 7.61 3.49 15.75; N144 8.61 4.25 15.04; C145 8.76 5.61 15.57; H146 5.54 3.46 16.39; H147 5.82 4.26 14.83; H148 6.24 5.08 16.35; H149 7.96 3.27 16.78; H150 7.50 2.52 15.25; H151 7.94 6.27 15.24; H152 9.69 6.07 15.20; H153 8.78 5.63 16.67; C154 14.92 0.82 15.62; C155 13.44 1.12 15.46; N156 13.10 2.45 14.89; C157 13.71 3.53 15.68; H158 15.04 -0.20 15.99; H159 15.44 0.90 14.67; H160 15.39 1.49 16.35; H161 12.94 1.03 16.43; H162 13.02 0.36 14.80; H163 13.30 4.49 15.38; H164 13.56 3.38 16.75; H165 14.79 3.57 15.49; C166 10.22 -2.40 15.91; C167 10.95 -1.08 15.66; N168 10.14 -0.07 14.93; C169 8.75 0.05 15.43; H170 9.44 -2.30 16.66; H171 9.79 -2.80 14.99; H172 10.95 -3.13 16.28; H173 11.33 -0.68 16.60; H174 11.82 -1.30 15.03; H175 8.68 0.44 16.45; H176 8.19 0.72 14.77; H177 8.23 -0.91 15.38; C178 11.50 1.74 18.82; C179 10.42 1.64 17.75; N180 10.68 2.35 16.51; C181 10.88 3.76 16.77; H182 12.47 1.41 18.45; H183 11.62 2.76 19.20; H184 11.23 1.11 19.67; H185 9.47 2.02 18.18; H186 10.26 0.59 17.53; H187 11.74 3.96 17.42; H188 11.05 4.33 15.85; H189 9.99 4.20 17.25", "the path's end": "Al104 10.78 1.98 11.23; Al111 8.12 1.61 11.76; O118 10.44 3.64 13.13; O125 9.70 1.18 12.62; O126 8.71 5.81 12.54; O130 7.74 3.12 12.59; O132 12.14 1.59 12.59; Al134 13.55 2.60 13.07; Al138 9.89 -0.53 13.11; Al139 8.69 4.33 13.40; Hf141 10.91 2.08 14.37; C142 5.68 4.21 15.75; C143 7.19 3.92 15.87; N144 8.04 4.74 15.05; C145 8.05 6.12 15.47; H146 5.12 3.63 16.50; H147 5.33 3.93 14.76; H148 5.47 5.27 15.94; H149 7.47 4.03 16.94; H150 7.35 2.87 15.62; H151 7.13 6.67 15.20; H152 8.88 6.66 15.00; H153 8.17 6.21 16.56; C154 14.77 0.68 15.69; C155 13.32 1.06 15.46; N156 13.09 2.40 14.88; C157 13.62 3.47 15.73; H158 14.83 -0.34 16.07; H159 15.33 0.73 14.75; H160 15.24 1.33 16.43; H161 12.76 0.99 16.41; H162 12.89 0.32 14.77; H163 13.30 4.43 15.35; H164 13.28 3.35 16.76; H165 14.72 3.46 15.72; C166 9.92 -2.33 15.90; C167 10.69 -1.01 15.79; N168 10.03 0.01 14.94; C169 8.62 0.23 15.36; H170 8.98 -2.21 16.43; H171 9.72 -2.75 14.91; H172 10.53 -3.05 16.45; H173 10.86 -0.61 16.79; H174 11.67 -1.22 15.35; H175 8.54 0.36 16.44; H176 8.22 1.13 14.88; H177 7.96 -0.59 15.05; C178 11.09 2.50 18.61; C179 10.13 2.27 17.43; N180 10.50 2.93 16.18; C181 10.67 4.36 16.39; H182 12.11 2.19 18.36; H183 11.11 3.54 18.93; H184 10.76 1.90 19.46; H185 9.13 2.60 17.74; H186 10.07 1.20 17.26; H187 11.52 4.59 17.04; H188 10.84 4.88 15.44; H189 9.77 4.79 16.83"}, "notes_on_the_results": {"doubts": ["At the saddle none of the step's own bonds is clearly forming or breaking: each is either well beyond a bond's length or little changed by the unstable mode, in which H151 moves most. So it's either a very loose saddle or that of another motion on the way, such as a group's turning. Values that rest on it are this path's, and a better path may lie lower."]}, "run_times": ["search for the step's paths with the learned potential PET-MAD and D3(BJ) (189 atoms): 14,782 s on 16 vCPUs (AMD EPYC).", "first guesses at the step's saddles with the learned potential PET-MAD and D3(BJ) (189 atoms): 1,557 s on 16 vCPUs (AMD EPYC).", "searches for saddles and their ends with a learned potential, and not DFT, 3 runs (189 atoms): 30 to 485 s each on one shared H100.", "turning groups about their bonds, with no energies: 3 s on 4 vCPUs (AMD EPYC).", "relaxations with a learned potential, and not DFT, 2 runs (189 atoms): 90 to 112 s each on one shared H100.", "checks of the proposed structures with the learned potential PET-MAD and D3(BJ), 2 runs (189 atoms): 53 to 399 s each on 8 vCPUs (AMD EPYC, Intel Xeon).", "r²SCAN+rVV10 relaxation in our DFT code, with the learned potential PET-MAD choosing the steps, 9 runs (140 to 189 atoms): 31 to 174 s each on 16 vCPUs (AMD EPYC, Intel Xeon).", "r²SCAN+rVV10 single point in our DFT code, with a search for lower electronic states, 15 runs (140 to 189 atoms): 51 to 292 s each on 16 vCPUs (AMD EPYC, AMD EPYC 9755, Intel Xeon).", "r²SCAN+rVV10 relaxation of a molecule in our DFT code, with the learned potential PET-MAD choosing the steps (49 atoms): 60 s on 16 vCPUs (AMD EPYC).", "r²SCAN+rVV10 single point of a molecule in our DFT code, with a search for lower electronic states (49 atoms): 68 s on 16 vCPUs (AMD EPYC).", "r²SCAN+rVV10 search for saddles and their ends in our DFT code, with the learned potential PET-MAD choosing the steps, 2 runs (189 atoms): 689 to 1,285 s each on 16 vCPUs (AMD EPYC, AMD EPYC 9755).", "search for the lowest product with the learned potential PET-MAD and D3(BJ) (189 atoms): 1,435 s on 16 vCPUs (AMD EPYC).", "rev-vdW-DF2 single point in our DFT code, with a search for lower electronic states, 2 runs (140 to 189 atoms): 31 to 89 s each on 16 vCPUs (AMD EPYC, Intel Xeon).", "RPBE single point in our DFT code, with a search for lower electronic states, 2 runs (140 to 189 atoms): 23 to 36 s each on 16 vCPUs (AMD EPYC).", "HSE06-D3(BJ) single point in our DFT code, with a search for lower electronic states, 2 runs (140 to 189 atoms): 15 s each on one H200.", "ωB97M-V single point in our DFT code, with a search for lower electronic states (189 atoms): 28 s on one H100.", "rev-vdW-DF2 single point of a molecule in our DFT code, with a search for lower electronic states (49 atoms): 34 s on 16 vCPUs (AMD EPYC).", "RPBE single point of a molecule in our DFT code, with a search for lower electronic states (49 atoms): 22 s on 16 vCPUs (AMD EPYC).", "HSE06-D3(BJ) single point of a molecule in our DFT code, with a search for lower electronic states (49 atoms): 12 s on one H200.", "ωB97M-V single point of a molecule in our DFT code, with a search for lower electronic states (49 atoms): 25 s on one H200.", "ωB97M-V single point in our DFT code, with a search for lower electronic states (140 atoms): 20 s on one H200.", "rev-vdW-DF2 single points on 3 structures in our DFT code, with a search for lower electronic states, 2 runs (189 atoms): 259 to 323 s each on 16 vCPUs (AMD EPYC, AMD EPYC 9755).", "RPBE single points on 3 structures in our DFT code, with a search for lower electronic states, 2 runs (189 atoms): 288 to 402 s each on 16 vCPUs (AMD EPYC 9755, Intel Xeon).", "HSE06-D3(BJ) single points on 3 structures in our DFT code, with a search for lower electronic states, 2 runs (189 atoms): 50 to 53 s each on one H100.", "ωB97M-V single points on 3 structures in our DFT code, with a search for lower electronic states (189 atoms): 79 s on one H200.", "r²SCAN+rVV10 force constants by finite differences in our DFT code, 9 runs (49 to 189 atoms): 410 to 2,421 s each on 16 vCPUs (AMD EPYC, AMD EPYC 9755, Intel Xeon).", "search for paths from the adsorbed complex with the learned potential PET-MAD and D3(BJ) (189 atoms): 3,827 s on 8 vCPUs (AMD EPYC).", "r²SCAN+rVV10 search for a saddle in our DFT code, with the learned potential PET-MAD choosing the steps, 2 runs (189 atoms): 342 to 426 s each on 16 vCPUs (AMD EPYC 9755).", "ωB97M-V single points on 3 structures in our DFT code, with a search for lower electronic states (189 atoms): 82 s on one H100."]}